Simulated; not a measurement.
{"material": "amorphous Mg₀.₈Nd₀.₂O₁.₁ on GaN", "family": "amorphous insulators on GaN and silicon carbide", "design": {"channel": "GaN", "host": "Mg", "guest": "Nd", "share": 0.2, "nitrogen": 0}, "what": "one cell of amorphous Mg₀.₈Nd₀.₂O₁.₁", "formula": "Mg48Nd12O66", "method": "Quenched from the melt with the learned potential PET-MAD, which also gave the vibrations, and relaxed with its cell in r²SCAN (our DFT code). The gap with vibrations is from one snapshot, so its difference from the gap at rest is noisy. A gap is at Γ. It passes over one filled level for every 20 anions, and up to as many empty ones that are spread over fewer than ten atoms. The optical permittivity is from r²SCAN in VASP.", "check_against_measurements": {"summary": "Barriers for holes were compared with 18 photoemission values from three groups, mostly of simple oxides on GaN. A change of insulator within one group's values was 0.63 eV off, against 1.03 eV for predicting no change, but among the metal oxides alone it was hardly better than predicting no change. Barriers for electrons failed the same check (1.6 eV off, no better than no change), and oxynitrides, the interface's own dipole and the other properties are unchecked.", "properties": {"barrier for holes": {"bar": "missed, with an error in a change of 0.63 eV, where 0.5 was allowed and predicting no change gives 1.03", "least_change_taken_as_resolved": "0.65 eV"}}, "failed": {"barrier for electrons": "an error in a change of 1.63 eV, against a bar of 0.50 and 1.60 for predicting no change"}}, "known_limit": "Against 12 measured cases on GaN and SiC, ten of this method's conduction edges were within about 0.8 eV, as often high as low. MgO's was about 3 eV too low, and that of an oxide of Al and Ti 1.5 eV too high. So a change in the barrier for electrons between insulators was no better than predicting none. Where our DFT code holds a lanthanide's 4f shell in the core, it uses pslibrary's PAW files with an added f projector. That projector was set by agreement with VASP, so a repeat in VASP isn't wholly independent.", "caveats": ["The learned potential treated Nd as La. DFT has Nd with its 4f shell in the core, so the edges leave out any 4f levels.", "By our own rule, a cell is partly crystallised if its cations' strongest Bragg peak is over half a perfect crystal's. Glassy ones have 0.15 to 0.4 of it, and some lie between.", "The hybrid's gaps of these glasses can miss those of real films by about 2 eV either way. Silica's is 9.9 eV against a measured 8.9 (Afanas'ev and Stesmans, 2000), and MgO's barriers on GaN are 2.3 eV for holes and 0.1 for electrons, against a measured 1.2 and 2.8 (Supardan and colleagues, 2019)."], "quench_ps": 14.1, "partly_crystallised": false, "density_g_cm3": 4.079, "optical_permittivity_zz": 3.304, "gap_ev": {"r2scan": 3.588, "hse06": 4.518, "dielectric_dependent_pbe0": 5.73, "dielectric_dependent_pbe0_with_vibrations": 5.598}, "cations": {"Mg": {"anions_around": 4.396, "median_bond_angstrom": 2.008}, "Nd": {"anions_around": 6.75, "median_bond_angstrom": 2.418}}, "largest_force_left_ev_angstrom": 0.038, "structure_from_learned_potential": {"lattice_angstrom": [[11.773, 0.0, 0.0], [0.0, 11.773, 0.0], [0.0, 0.0, 11.773]], "sites_fractional": [["Nd", 0.537, 0.455, 0.4157], ["O", 0.3026, 0.144, 0.7481], ["Mg", 0.4384, 0.5898, 0.0906], ["O", 0.7697, 0.0948, 0.404], ["Mg", 0.579, 0.3841, 0.8793], ["Mg", 0.3133, 0.6843, 0.2956], ["Nd", 0.9059, 0.9659, 0.6705], ["Mg", 0.5856, 0.6674, 0.8871], ["Mg", 0.1098, 0.8426, 0.8915], ["O", 0.1027, 0.4628, 0.0451], ["O", 0.5908, 0.0325, 0.5731], ["O", 0.4361, 0.706, 0.9705], ["Mg", 0.155, 0.685, 0.1073], ["Mg", 0.0352, 0.3886, 0.4241], ["O", 0.9705, 0.2203, 0.3941], ["Mg", 0.4785, 0.357, 0.6462], ["O", 0.5526, 0.6748, 0.1831], ["Nd", 0.2199, 0.9993, 0.6616], ["O", 0.6881, 0.6238, 0.3776], ["Mg", 0.3296, 0.3409, 0.9237], ["O", 0.1817, 0.7492, 0.392], ["O", 0.3946, 0.8286, 0.3079], ["O", 0.4451, 0.4454, 0.996], ["Mg", 0.7738, 0.7664, 0.3469], ["O", 0.8001, 0.7753, 0.1727], ["O", 0.7561, 0.0772, 0.0119], ["Mg", 0.1419, 0.7013, 0.6765], ["O", 0.3674, 0.4102, 0.7737], ["O", 0.8989, 0.6146, 0.9344], ["O", 0.401, 0.6161, 0.4199], ["O", 0.6438, 0.1866, 0.238], ["Mg", 0.6415, 0.9737, 0.9395], ["Mg", 0.0466, 0.1687, 0.5428], ["O", 0.5672, 0.5049, 0.6059], ["O", 0.3348, 0.2985, 0.1933], ["O", 0.8217, 0.1729, 0.641], ["Mg", 0.6414, 0.7884, 0.1018], ["Mg", 0.4458, 0.1429, 0.8277], ["O", 0.7317, 0.3608, 0.4328], ["O", 0.9397, 0.2965, 0.1274], ["O", 0.4995, 0.9846, 0.8491], ["O", 0.2174, 0.8262, 0.7637], ["Mg", 0.2918, 0.1538, 0.1068], ["O", 0.9453, 0.8753, 0.8638], ["Mg", 0.9946, 0.4688, 0.1805], ["Nd", 0.3701, 0.904, 0.9779], ["O", 0.2966, 0.6583, 0.6173], ["Nd", 0.3241, 0.6195, 0.8269], ["Mg", 0.0689, 0.015, 0.0893], ["O", 0.6663, 0.5221, 0.8552], ["Mg", 0.0025, 0.5012, 0.6299], ["O", 0.1085, 0.5499, 0.7502], ["Mg", 0.038, 0.3193, 0.983], ["O", 0.9357, 0.76, 0.38], ["Mg", 0.8221, 0.2369, 0.4908], ["Mg", 0.6675, 0.1343, 0.6954], ["Nd", 0.7784, 0.3393, 0.2391], ["Nd", 0.7411, 0.0179, 0.1958], ["O", 0.1619, 0.6928, 0.9454], ["O", 0.1528, 0.1181, 0.1939], ["O", 0.8046, 0.5104, 0.1261], ["O", 0.6426, 0.8808, 0.3319], ["O", 0.1241, 0.8535, 0.1524], ["Mg", 0.7992, 0.5127, 0.4472], ["Mg", 0.933, 0.0556, 0.3725], ["O", 0.7869, 0.8608, 0.5464], ["O", 0.6907, 0.3271, 0.0014], ["Mg", 0.7035, 0.5576, 0.6964], ["Mg", 0.4693, 0.6437, 0.5977], ["O", 0.0165, 0.6436, 0.1883], ["O", 0.1807, 0.9872, 0.9501], ["O", 0.3296, 0.395, 0.5306], ["Mg", 0.0572, 0.5646, 0.9108], ["Mg", 0.9709, 0.8172, 0.2211], ["O", 0.5958, 0.4312, 0.2312], ["Mg", 0.0318, 0.6218, 0.36], ["Mg", 0.4613, 0.964, 0.4857], ["Mg", 0.9295, 0.2587, 0.7349], ["O", 0.9413, 0.9879, 0.2227], ["O", 0.9201, 0.4812, 0.3398], ["O", 0.9035, 0.3408, 0.8796], ["O", 0.7432, 0.0025, 0.7906], ["Nd", 0.2119, 0.3175, 0.6883], ["O", 0.0095, 0.7817, 0.6228], ["O", 0.0962, 0.5336, 0.4915], ["Mg", 0.8315, 0.2288, 0.9917], ["Mg", 0.829, 0.7493, 0.8665], ["O", 0.6811, 0.7968, 0.9389], ["Mg", 0.3266, 0.7751, 0.4932], ["Mg", 0.597, 0.1623, 0.4015], ["O", 0.8466, 0.5523, 0.598], ["O", 0.4985, 0.6958, 0.7508], ["Nd", 0.2298, 0.9492, 0.2962], ["Mg", 0.0508, 0.2364, 0.2396], ["O", 0.4579, 0.0715, 0.3591], ["O", 0.2995, 0.9374, 0.5024], ["O", 0.0287, 0.9979, 0.4955], ["O", 0.0485, 0.1234, 0.7175], ["O", 0.5083, 0.2733, 0.4861], ["O", 0.3498, 0.0016, 0.146], ["O", 0.1222, 0.3816, 0.2806], ["O", 0.2064, 0.181, 0.5285], ["Mg", 0.7966, 0.4672, 0.9511], ["Mg", 0.8564, 0.7188, 0.5974], ["Mg", 0.4838, 0.9557, 0.2367], ["O", 0.2864, 0.5922, 0.1672], ["Mg", 0.5372, 0.7406, 0.3576], ["O", 0.1733, 0.2835, 0.8951], ["Nd", 0.5232, 0.2842, 0.1121], ["O", 0.5747, 0.9397, 0.0971], ["O", 0.9847, 0.1228, 0.9693], ["O", 0.4999, 0.7991, 0.5271], ["O", 0.3965, 0.1955, 0.9785], ["O", 0.0082, 0.3338, 0.6003], ["Mg", 0.6966, 0.9626, 0.4674], ["Mg", 0.261, 0.5421, 0.5037], ["O", 0.5607, 0.2524, 0.762], ["Nd", 0.3285, 0.2402, 0.3977], ["Mg", 0.1264, 0.1253, 0.8732], ["Mg", 0.8789, 0.6509, 0.0933], ["Mg", 0.6758, 0.5742, 0.2128], ["Mg", 0.0503, 0.8307, 0.4725], ["Mg", 0.2303, 0.4319, 0.1652], ["Mg", 0.872, 0.0114, 0.918], ["Nd", 0.6058, 0.858, 0.7008], ["O", 0.7491, 0.7198, 0.725]]}, "structure_after_r2scan": {"lattice_angstrom": [[11.62, 0.171, -0.061], [0.171, 11.566, 0.011], [-0.061, 0.011, 11.979]], "sites_fractional": [["Nd", 0.5373, 0.4529, 0.4184], ["O", 0.2961, 0.139, 0.7542], ["Mg", 0.4342, 0.5947, 0.0855], ["O", 0.7614, 0.0946, 0.4028], ["Mg", 0.573, 0.3855, 0.878], ["Mg", 0.3143, 0.6812, 0.295], ["Nd", 0.9073, 0.9624, 0.6746], ["Mg", 0.5866, 0.6711, 0.8833], ["Mg", 0.118, 0.8395, 0.8899], ["O", 0.1076, 0.4504, 0.0506], ["O", 0.5835, 0.0312, 0.5801], ["O", 0.4344, 0.7107, 0.9651], ["Mg", 0.1555, 0.683, 0.1045], ["Mg", 0.0353, 0.3864, 0.426], ["O", 0.9648, 0.2221, 0.3991], ["Mg", 0.4766, 0.3618, 0.6464], ["O", 0.5476, 0.6833, 0.176], ["Nd", 0.215, 0.9996, 0.6562], ["O", 0.6834, 0.6266, 0.3726], ["Mg", 0.3206, 0.3476, 0.9225], ["O", 0.1787, 0.7489, 0.3881], ["O", 0.3942, 0.8264, 0.3132], ["O", 0.4409, 0.4473, 0.9951], ["Mg", 0.7715, 0.765, 0.3333], ["O", 0.802, 0.7859, 0.1684], ["O", 0.7682, 0.0701, 0.015], ["Mg", 0.1408, 0.7007, 0.6735], ["O", 0.3665, 0.4177, 0.775], ["O", 0.9027, 0.6096, 0.9385], ["O", 0.4021, 0.6135, 0.4201], ["O", 0.6486, 0.1882, 0.2269], ["Mg", 0.6507, 0.9744, 0.9385], ["Mg", 0.0399, 0.1695, 0.5491], ["O", 0.5699, 0.5039, 0.6045], ["O", 0.3441, 0.2941, 0.2055], ["O", 0.8235, 0.1739, 0.6381], ["Mg", 0.6423, 0.7891, 0.0951], ["Mg", 0.4442, 0.1441, 0.8295], ["O", 0.7287, 0.3661, 0.4264], ["O", 0.9366, 0.2949, 0.1331], ["O", 0.5062, 0.9845, 0.8483], ["O", 0.2157, 0.8257, 0.7582], ["Mg", 0.3012, 0.152, 0.118], ["O", 0.9517, 0.8726, 0.8594], ["Mg", 0.9968, 0.4643, 0.1814], ["Nd", 0.3825, 0.9088, 0.9784], ["O", 0.2972, 0.66, 0.6141], ["Nd", 0.3257, 0.6258, 0.8193], ["Mg", 0.0817, 0.0148, 0.0857], ["O", 0.6645, 0.5204, 0.8526], ["Mg", 0.0031, 0.5036, 0.6297], ["O", 0.1123, 0.5481, 0.7486], ["Mg", 0.0376, 0.3083, 0.9848], ["O", 0.9309, 0.7627, 0.3782], ["Mg", 0.8107, 0.236, 0.4894], ["Mg", 0.6671, 0.135, 0.6944], ["Nd", 0.7752, 0.3446, 0.2383], ["Nd", 0.7448, 0.0143, 0.1942], ["O", 0.1675, 0.6842, 0.9443], ["O", 0.1584, 0.1172, 0.1976], ["O", 0.7962, 0.5143, 0.1262], ["O", 0.6415, 0.8845, 0.3308], ["O", 0.1251, 0.8521, 0.152], ["Mg", 0.7989, 0.5159, 0.4437], ["Mg", 0.9277, 0.0549, 0.3807], ["O", 0.7794, 0.8679, 0.5613], ["O", 0.6858, 0.3278, 0.0036], ["Mg", 0.704, 0.5552, 0.6968], ["Mg", 0.4719, 0.6469, 0.5996], ["O", 0.017, 0.6414, 0.1875], ["O", 0.1914, 0.9813, 0.951], ["O", 0.3325, 0.3938, 0.535], ["Mg", 0.063, 0.5546, 0.9104], ["Mg", 0.974, 0.8194, 0.2224], ["O", 0.5865, 0.4326, 0.2321], ["Mg", 0.0311, 0.6209, 0.3578], ["Mg", 0.4555, 0.9699, 0.4876], ["Mg", 0.9303, 0.2575, 0.7397], ["O", 0.943, 0.9919, 0.2331], ["O", 0.9193, 0.4805, 0.3365], ["O", 0.8982, 0.3366, 0.8839], ["O", 0.7478, 0.0057, 0.792], ["Nd", 0.2118, 0.3191, 0.6864], ["O", 0.005, 0.7784, 0.6194], ["O", 0.0945, 0.5332, 0.4919], ["Mg", 0.8285, 0.2279, 0.9975], ["Mg", 0.8343, 0.7469, 0.8651], ["O", 0.6858, 0.7954, 0.9381], ["Mg", 0.3263, 0.776, 0.488], ["Mg", 0.5937, 0.1644, 0.3821], ["O", 0.844, 0.5508, 0.5939], ["O", 0.498, 0.7025, 0.7491], ["Nd", 0.2309, 0.9457, 0.2937], ["Mg", 0.0479, 0.2311, 0.2465], ["O", 0.4518, 0.0725, 0.3565], ["O", 0.2916, 0.9409, 0.4967], ["O", 0.0247, 0.9981, 0.504], ["O", 0.0478, 0.1133, 0.7209], ["O", 0.5095, 0.271, 0.4768], ["O", 0.3514, 0.9927, 0.148], ["O", 0.1278, 0.375, 0.2879], ["O", 0.2024, 0.1835, 0.5318], ["Mg", 0.7935, 0.4665, 0.953], ["Mg", 0.8504, 0.7194, 0.5976], ["Mg", 0.4876, 0.9498, 0.2383], ["O", 0.2873, 0.5891, 0.169], ["Mg", 0.5384, 0.7416, 0.3645], ["O", 0.166, 0.2926, 0.88], ["Nd", 0.5218, 0.2914, 0.1092], ["O", 0.5778, 0.9444, 0.0953], ["O", 0.9983, 0.1252, 0.9713], ["O", 0.5018, 0.8017, 0.5275], ["O", 0.3918, 0.1978, 0.9816], ["O", 0.0134, 0.3344, 0.6108], ["Mg", 0.6901, 0.9634, 0.47], ["Mg", 0.2614, 0.5428, 0.5038], ["O", 0.5576, 0.2534, 0.7617], ["Nd", 0.3258, 0.2413, 0.4018], ["Mg", 0.1431, 0.1244, 0.869], ["Mg", 0.8773, 0.652, 0.0929], ["Mg", 0.6646, 0.5744, 0.212], ["Mg", 0.0464, 0.8299, 0.4726], ["Mg", 0.2341, 0.4268, 0.1717], ["Mg", 0.8847, 0.0147, 0.9157], ["Nd", 0.6081, 0.8628, 0.7006], ["O", 0.7502, 0.7173, 0.7279]]}, "run_times": ["r²SCAN and HSE06 on the channel's crystal in our DFT code (4 atoms): 11 s on 16 vCPUs (Intel Xeon).", "melt, quench and vibrations of the glass with PET-MAD, 6 runs (126 atoms): 2,586 to 3,061 s each on 4 vCPUs (AMD EPYC).", "r²SCAN relaxation of the glass in our DFT code, 6 runs (126 atoms): 118 to 537 s each on 16 vCPUs (AMD EPYC, Intel Xeon).", "levels of the glass in our DFT code, once with HSE06 and twice with dielectric-dependent PBE0, 6 runs (126 atoms): 333 to 636 s each on 16 vCPUs (AMD EPYC, Intel Xeon).", "melt and quench of the insulator on the channel with PET-MAD, 10 runs (303 atoms): 688 to 2,067 s each on 16 vCPUs (AMD EPYC, Intel Xeon).", "r²SCAN relaxation of the stack in our DFT code, 10 runs (393 atoms): 474 to 1,076 s each on 16 vCPUs (AMD EPYC, Intel Xeon)."]}